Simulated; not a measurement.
{"formula": "NiZnGa4", "space_group": "I4/mcm", "property": "optical response and colour of a metal", "method": {"name": "r²SCAN", "program": "dft", "known_error": "In our tests on 21 metals, its reflectance near 633 nm missed the measured one by 4 percentage points in the median, but by 19 to 28 in copper, TiN and AuAl₂, and in an earlier test by 38 in VN."}, "notes": ["The spectrum is that of independent particles, without local fields or spin–orbit coupling. The free electrons' damping isn't calculated, but taken as 0.1 eV. The transitions between bands are smeared by 0.1 eV, and their lifetimes, which would smooth peaks and dips, are left out.", "A reflectance is a flat surface's at normal incidence, and the colour is that of its mirror reflection in daylight. They and ε are means over polarisations. The film is free-standing and has that mean ε, and the sunlight is AM1.5G. The sphere is far smaller than the wavelength, and a value for a range is a mean over photon energy.", "The lowest plasmon is taken as the first energy at which ε₁ rises through zero with an ε₂ under 2, or under 5 if that zero is sharp. The strongest peak of energy loss can lie far higher. Over 8 eV ε₁ often grazes zero, so the plasmon can be many eV wide, and another zero could have counted. Its energy hasn't been tested against measurement."], "values": {"unscreened_plasma_energy_of_free_electrons_eV": 5.91, "least_unscreened_plasma_energy_over_polarisations_eV": 5.05, "polarisation_of_plasmon_and_onset": "along c", "lowest_plasmon_eV": 14.65, "interband_onset_eV": null, "reflectance_percent": {"450 nm": 69, "550 nm": 65, "633 nm": 66, "650 nm": 67}, "permittivity_at_633_nm": {"ε1": -7.5, "ε2": 33}, "interband_ε2": {"0.5 eV": 106, "0.75 eV": 73, "1 eV": 44, "1.25 eV": 33, "1.5 eV": 32, "2 eV": 32, "3 eV": 23, "5 eV": 5.7}, "plasmonic_quality_−ε1/ε2_at_633_nm": 0.22, "colour_CIELAB": {"L*": 85, "a*": 0, "b*": -2, "C*": 2}, "sunlight_absorbed_by_an_opaque_piece_percent": 30, "daylight_through_a_10_nm_film_percent": 12, "width_of_hyperbolic_range_eV": 0.0, "absorption_of_a_small_sphere_in_water_um2_per_um3": {"400 to 700 nm": 8.3, "700 to 1350 nm": 3.5}, "mean_interband_ε2_from_800_to_2500_nm": 54}, "structure": {"cell": {"a": 6.127, "c": 9.75}, "sites": [["Ni", "4a", 0, 0, 0.25], ["Zn", "4c", 0, 0, 0], ["Ga", "16l", 0.1534, 0.6534, 0.1412]], "relaxed_in": "r²SCAN", "starting_structure": "a calculated one from the Alexandria database"}, "ground_state": {"method": "r²SCAN", "program": "dft", "energy_above_hull_meV_per_atom": 34, "magnetic_order": "none"}, "notes_on_the_results": {"notes": ["The free electrons' plasma energy is 5.91 eV (5.1 across c and 7.3 along c). The plasmon is given for light polarised along c, where the crystal conducts best. With the transitions between bands, the lowest plasmon lies at 14.65 eV, where that polarisation's ε₁ rises through zero and ε₂, with the free electrons' part, is 0.33.", "For light polarised along c, the ε₂ of the transitions between bands is already over 1 at 0.3 eV, the lowest energy that is looked at, so no onset is given. A clear window, in which it stays under 1 just above the plasmon, is looked for only where the plasmon lies under 5 eV.", "At 633 nm, depending on the polarisation, it reflects 63% across c and 72% along c, a contrast of 9 points.", "The absorption of a small sphere of it in water has no strong, clear peak between 0.5 and 5 eV, but rises to 54 μm² per μm³ by 5 eV. The sphere's plasmon needs ε₁ near −3.5 and a small ε₂.", "From 1.61 eV to 1.82 eV, ε₁ is negative for one polarisation and positive for another. But to count as hyperbolic it has to be larger in size than ε₂ in both, and no such range is 0.05 eV wide. Within that stretch it comes nearest at 1.72 eV, where ε is 2.2 + 36i across c and −11 + 43i along c."]}, "run_times": {"this_property": ["r²SCAN single point with independent-particle optics (12 atoms, 7×7×7 k-mesh, 149 bands, k·p interpolation between the k-points): 1.8 min on 4 vCPUs (AMD EPYC)."]}}